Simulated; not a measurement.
{"formula": "CeCoCr2O8", "space_group": "Cm", "property": "band gap", "method": {"name": "HSE06, without phonons or spin–orbit coupling", "program": "dft", "known_error": "In our tests on 44 magnetic insulators of 3d metals, HSE06 missed the measured gap, mostly an edge of absorption, by 0.7 eV on average, and was usually too wide."}, "notes": ["The least direct gap is taken within one spin.", "HSE06's band edges were sought on its k-mesh, at points where the ground state's bands lie at or near their edges, and where its own levels pointed to a narrower gap. So a place that symmetry doesn't fix is usually taken from those bands, and is only rough.", "HSE06 can hold up moments and open a false gap in a compound that is really a metal, as many with one d electron or a mixed valence are.", "Coordinates of k are in the reciprocal axes of the conventional cell.", "The remaining notes are on the crystal's structure and ground state.", "r²SCAN+U can choose the wrong magnetic order, or give one to a crystal that really has none.", "With a U, an order of the d orbitals can distort a crystal far more than it really does."], "caution": "The crystal's structure or ground state is in some doubt; see the notes after the results.", "structure": {"cell": {"a": 8.399, "b": 5.585, "c": 7.114, "beta": 92.79}, "sites": [["Ce", "2a", 0, 0, 0], ["Co", "2a", 0.0065, 0, 0.4869], ["Cr", "2a", 0.3782, 0, 0.7181], ["Cr", "2a", 0.6407, 0, 0.2667], ["O", "2a", 0.2459, 0, 0.5474], ["O", "2a", 0.2952, 0, 0.9216], ["O", "2a", 0.7297, 0, 0.0568], ["O", "2a", 0.7776, 0, 0.4388], ["O", "4b", 0.0264, 0.2454, 0.2687], ["O", "4b", 0.4888, 0.2487, 0.7086]], "relaxed_in": "r²SCAN+U (U = 1 eV on Ce, 2.3 eV on Co and 1 eV on Cr)", "starting_structure": "a calculated one from the Alexandria database"}, "values": {"band_gap_eV": 1.82, "gap_type": "indirect, but nearly direct", "valence_top_at": "near k = (0.25, 0.25, −0.33)", "conduction_bottom_at": "zone-boundary point k = (0, 0, 0.5)", "least_direct_gap_eV": 1.84, "least_direct_gap_at": "zone-boundary point k = (0, 0, 0.5)", "sizes_of_the_largest_moments_within_atomic_spheres_μB": {"Co": 2.54, "Ce": 0.93, "Cr": 0.72}}, "ground_state": {"method": "r²SCAN+U", "program": "dft", "energy_above_hull_meV_per_atom": 129, "band_gap_eV": 0.24, "magnetic_order": "ferrimagnetic", "kind_of_order_is_decided_in_this_method": false}, "notes_on_the_results": {"notes": ["Both edges belong to the minority spin.", "The remaining notes are on the crystal's structure and ground state.", "The crystal's relaxation began in space group C2/m with 12 atoms in the primitive cell, and didn't keep that symmetry.", "The magnetic order is undecided, since the lowest states are too close to rank with confidence.", "Against the structure on which the magnetic orders were first compared, the lowest one's relaxation strains the crystal by up to 2.0% and shifts atoms by up to 0.11 Å."]}, "run_times": {"this_property": ["HSE06 single point with band energies, 2 runs (12 atoms, 48 k-points, spin-polarised): 7.5 min (bands at 5 k-points) and 7.9 min (bands at 7 k-points) on 16 vCPUs."]}}